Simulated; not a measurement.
{"material": "amorphous SiO₂/largely crystalline HfO₂ with an oxide layer of 75% P and 25% Pa", "family": "dipole layers between amorphous silica and largely crystalline hafnia", "design": {"dopant": "P", "codopant": "Pa", "share": 25}, "added_cations_1e14_per_cm2": {"P": 5.44, "Pa": 1.81}, "method": "Learned potentials made this structure. NEP89 quenched the two films, and PET-MAD relaxed them, and then, with every mass set to 25 u, melted the middle of the stack at 5000 K, held it at 3200 K for 4.5 ps, cooled it to 1400 K in 9 ps and then to 100 K, and relaxed it. r²SCAN at 500 eV (PAW, Γ point, dipole correction) then relaxed it for up to 12 steps, towards 0.12 eV/Å. Atoms tagged 0 stayed where the potentials put them, and those tagged 2 moved as one body. The undoped stacks' and crystalline oxides' values were calculated beforehand in the DFT code, with the same PAW files. A threshold shift is the vacuum step of a blank, which is the same stack with a layer of HfO₂, less this stack's. In trials with P alone, no chain of bonds joined the silica to the hafnia in 3 of 16 cells. The shift of such a cell is that of two separate faces with the oxide between them, and not of a bonded gate stack.", "check_against_measurements": "This method missed its check: for six elements, differences between mean shifts were 0.32 V off, where 0.25 was allowed and predicting no change gives 0.44. That supports a large change's direction, and not its size. The other quantities are unchecked. No measured shift was compared for P. No measured shift was compared for Pa.", "limits": "There is no silicon channel, gate metal or fixed charge, and the layer was put at the interface by hand. The potentials have no explicit long-range electrostatics. PET-MAD's energies favour large dipoles more than r²SCAN's do, so it probably exaggerates differences between layers. The slab's free faces can set its gap. The melt's height is fixed by an assumed volume for each oxide, which the added thickness mostly repeats.", "note": "This is one small glass. Its step scatters from glass to glass by 0.6 to 1.2 V, depending on the layer, so only the mean of many is a prediction. A state's shares are as the DFT code divides it among the atoms, and another division would give other shares.", "zero_of_the_shifts": "The blank only adds HfO₂ to HfO₂, which should shift nothing, yet its vacuum step lies 0.26 ± 0.05 V from that of the stack with no layer, for an unknown cause. So the zero of these shifts is unsure by about that much, and those from the blank were mostly more negative than the measured ones.", "threshold_shift_of_all_cells_V": {"mean": -0.594, "standard_error": 0.094, "cells": 126, "mean_from_the_stack_with_no_layer": -0.326}, "r2SCAN": {"vacuum_step_hafnia_less_silica_eV": -0.336, "slab_gap_eV": 2.612, "highest_filled_state_shares": {"Si": 0.0, "O": 0.95, "Hf": 0.04, "Pa": 0.0, "P": 0.0}, "lowest_empty_state_shares": {"Si": 0.0, "O": 0.12, "Hf": 0.02, "Pa": 0.85, "P": 0.0}, "threshold_shift_V": -0.061, "largest_force_left_eV_per_angstrom": 0.079, "dopants": {"P": {"effective_coordination_number": 3.91, "oxygen_bond_angstrom": 1.531, "share_of_its_oxygens_on_Si": 0.14, "share_of_its_oxygens_on_Hf": 0.57}, "Pa": {"effective_coordination_number": 5.49, "oxygen_bond_angstrom": 2.185, "share_of_its_oxygens_on_Si": 0.08, "share_of_its_oxygens_on_Hf": 0.75}}, "Si_O_Si_bridges": 45, "oxygens_on_one_Si": 6, "O_O_bonds": 0}, "structure_from_the_learned_potentials": {"cell_angstrom": [10.5, 10.5, 31.0], "elements": "Si O O Si Si Si Si O O Si Si O Si O O O O O O Si O O Si O O O O Si O Si O Si O O O O O O Si O O O Si O Si O Si Si O Si O Si Si O O Si O O O O O O O Si O Si O O O O O O O O O O Hf O O O O O O Hf Hf O Hf Hf Hf Hf O Hf O O Hf Hf Hf O O O O O O Hf Hf O O O O O O O Hf O O Hf O O O O O Hf O Hf O O O O O O O Hf O Hf O Hf Hf O O O Hf O Hf Hf O Pa P O O O O O O P O O O P O O P O Pa P O P O O O O O O", "tags": "1110011111001010100011011001101010001010101110000111001010011011011101011112112112111111121112112111212211211121221112212111221212211211211122111111111111111111111111111111", "positions_angstrom": [[1.19, 2.773, 13.674], [4.614, 4.745, 10.508], [2.86, 8.631, 11.71], [3.596, 3.694, 6.565], [5.059, 10.08, 8.385], [7.101, 5.754, 13.308], [1.586, 5.463, 12.66], [9.193, 0.243, 12.04], [10.146, 2.793, 13.154], [1.351, 8.492, 12.338], [6.963, 6.134, 8.153], [6.933, 4.547, 8.443], [9.513, 9.613, 10.859], [4.485, 0.013, 5.175], [5.616, 5.281, 13.009], [4.47, 0.942, 7.689], [2.059, 2.044, 12.49], [0.477, 1.61, 7.832], [4.698, 9.013, 7.237], [1.615, 8.083, 7.024], [3.155, 5.553, 12.366], [10.305, 5.897, 9.267], [4.222, 6.594, 6.518], [0.722, 4.801, 11.444], [9.062, 3.801, 10.076], [10.227, 4.294, 7.174], [6.672, 10.283, 8.552], [4.205, 9.428, 11.287], [4.385, 3.088, 12.604], [5.058, 1.201, 6.172], [8.144, 4.522, 13.192], [3.952, 9.093, 5.774], [9.922, 0.042, 9.628], [4.401, 7.62, 5.238], [2.312, 8.982, 5.815], [0.42, 6.954, 6.952], [2.075, 6.541, 16.486], [8.428, 6.353, 7.45], [4.633, 3.39, 9.601], [5.656, 6.439, 7.261], [0.226, 8.612, 11.148], [4.059, 3.789, 8.113], [3.554, 1.889, 11.862], [3.639, 2.272, 10.275], [7.598, 3.391, 9.363], [4.502, 2.638, 5.721], [7.608, 0.792, 7.653], [0.862, 3.185, 7.649], [8.03, 2.126, 8.524], [6.942, 7.79, 10.965], [0.94, 9.682, 13.32], [0.116, 4.482, 10.005], [9.959, 5.845, 7.691], [2.048, 3.235, 6.549], [8.12, 8.854, 10.674], [10.395, 0.1, 8.086], [6.799, 6.953, 9.57], [1.39, 3.783, 9.076], [3.802, 5.15, 5.917], [4.217, 9.753, 9.697], [4.168, 0.386, 12.052], [8.996, 0.065, 7.224], [1.482, 4.377, 13.863], [4.449, 4.65, 12.123], [0.916, 9.347, 7.825], [8.75, 3.188, 13.83], [6.17, 2.845, 9.994], [5.562, 8.525, 11.445], [6.688, 1.162, 6.337], [1.121, 6.98, 12.935], [2.917, 7.122, 7.433], [7.475, 6.876, 12.213], [2.522, 8.489, 19.386], [1.644, 3.32, 21.05], [8.736, 9.83, 21.186], [6.738, 0.204, 25.825], [5.248, 3.678, 17.991], [7.354, 9.965, 13.462], [8.668, 5.981, 24.185], [7.724, 5.917, 20.308], [0.795, 0.865, 20.946], [9.932, 3.94, 23.444], [3.421, 0.964, 15.953], [0.599, 9.909, 15.27], [8.45, 8.425, 17.147], [5.399, 0.186, 20.013], [0.867, 9.651, 19.407], [5.661, 6.167, 21.006], [0.154, 2.305, 22.382], [5.265, 5.781, 24.695], [9.197, 7.447, 22.125], [5.641, 2.135, 22.823], [5.764, 4.453, 19.813], [3.578, 9.372, 24.653], [7.398, 0.441, 20.199], [10.352, 5.872, 22.9], [7.604, 7.559, 23.479], [3.68, 5.442, 21.181], [4.712, 7.364, 19.747], [5.352, 0.235, 17.303], [6.65, 4.782, 25.669], [8.813, 3.181, 15.459], [0.37, 7.482, 23.949], [5.498, 9.823, 24.635], [2.762, 1.688, 20.281], [6.708, 7.976, 21.593], [7.412, 2.647, 23.735], [6.225, 5.929, 22.942], [9.147, 4.132, 18.539], [3.312, 7.792, 22.227], [1.99, 2.444, 23.57], [0.797, 8.585, 21.122], [2.742, 0.516, 23.397], [6.063, 7.852, 24.805], [0.712, 2.675, 18.5], [8.358, 7.912, 20.34], [1.386, 8.931, 17.213], [6.383, 0.236, 23.018], [4.624, 4.068, 23.672], [7.051, 2.603, 18.45], [3.511, 6.512, 25.197], [3.022, 4.079, 22.552], [0.232, 0.77, 16.916], [2.356, 7.016, 20.701], [8.546, 9.238, 24.096], [9.89, 0.772, 23.54], [7.789, 1.913, 13.308], [8.902, 2.368, 25.774], [0.524, 5.913, 20.895], [1.838, 5.607, 23.162], [4.458, 1.258, 24.221], [7.711, 3.823, 19.993], [9.738, 8.637, 15.708], [8.18, 0.897, 24.656], [9.707, 8.466, 18.799], [10.202, 9.265, 22.805], [8.304, 4.024, 24.87], [9.527, 3.383, 20.972], [3.266, 0.248, 21.576], [4.178, 2.658, 21.503], [2.461, 7.64, 23.953], [1.456, 9.571, 23.701], [0.353, 4.266, 19.662], [1.987, 1.982, 17.072], [2.019, 4.067, 16.658], [4.725, 9.195, 18.78], [6.436, 9.65, 14.762], [8.665, 6.387, 16.869], [1.304, 1.984, 15.064], [6.544, 7.404, 16.989], [2.299, 8.587, 15.059], [7.36, 9.778, 15.972], [4.037, 5.3, 17.493], [4.916, 1.077, 16.117], [3.851, 8.205, 17.019], [7.062, 2.216, 21.138], [5.384, 2.51, 16.26], [7.205, 6.14, 16.426], [8.867, 0.832, 18.841], [7.19, 6.213, 14.866], [2.532, 5.3, 17.36], [5.59, 0.52, 14.806], [9.07, 2.2, 17.34], [8.497, 0.532, 13.362], [7.186, 9.057, 19.0], [2.444, 8.101, 16.471], [5.615, 8.487, 14.477], [3.578, 2.656, 18.509], [9.387, 0.519, 14.561], [6.632, 4.839, 16.909], [1.86, 5.516, 18.742], [2.365, 0.459, 18.687]]}, "structure_after_r2SCAN": {"cell_angstrom": [10.5, 10.5, 31.0], "elements": "Si O O Si Si Si Si O O Si Si O Si O O O O O O Si O O Si O O O O Si O Si O Si O O O O O O Si O O O Si O Si O Si Si O Si O Si Si O O Si O O O O O O O Si O Si O O O O O O O O O O Hf O O O O O O Hf Hf O Hf Hf Hf Hf O Hf O O Hf Hf Hf O O O O O O Hf Hf O O O O O O O Hf O O Hf O O O O O Hf O Hf O O O O O O O Hf O Hf O Hf Hf O O O Hf O Hf Hf O Pa P O O O O O O P O O O P O O P O Pa P O P O O O O O O", "tags": "1110011111001010100011011001101010001010101110000111001010011011011101011112112112111111121112112111212211211121221112212111221212211211211122111111111111111111111111111111", "positions_angstrom": [[1.289, 2.7, 13.705], [4.618, 4.722, 10.512], [2.974, 8.541, 11.706], [3.596, 3.694, 6.565], [5.059, 10.08, 8.385], [7.201, 5.671, 13.276], [1.629, 5.392, 12.664], [9.32, 0.151, 12.076], [10.235, 2.678, 13.213], [1.458, 8.42, 12.305], [6.963, 6.134, 8.153], [6.933, 4.547, 8.443], [9.608, 9.565, 10.853], [4.485, 0.013, 5.175], [5.706, 5.217, 12.99], [4.47, 0.942, 7.689], [2.139, 2.001, 12.494], [0.477, 1.61, 7.832], [4.698, 9.013, 7.237], [1.615, 8.083, 7.024], [3.208, 5.473, 12.421], [10.311, 5.886, 9.269], [4.222, 6.594, 6.518], [0.755, 4.742, 11.448], [9.06, 3.802, 10.084], [10.227, 4.294, 7.174], [6.672, 10.283, 8.552], [4.294, 9.379, 11.292], [4.472, 3.028, 12.585], [5.058, 1.201, 6.172], [8.216, 4.404, 13.246], [3.952, 9.093, 5.774], [9.946, 0.036, 9.633], [4.401, 7.62, 5.238], [2.312, 8.982, 5.815], [0.42, 6.954, 6.952], [2.249, 6.341, 16.471], [8.428, 6.353, 7.45], [4.64, 3.375, 9.596], [5.656, 6.439, 7.261], [0.352, 8.596, 11.104], [4.059, 3.789, 8.113], [3.624, 1.84, 11.852], [3.667, 2.236, 10.265], [7.603, 3.392, 9.362], [4.502, 2.638, 5.721], [7.608, 0.792, 7.653], [0.862, 3.185, 7.649], [8.03, 2.126, 8.524], [7.027, 7.747, 10.961], [1.087, 9.615, 13.301], [0.121, 4.471, 10.009], [9.959, 5.845, 7.691], [2.048, 3.235, 6.549], [8.223, 8.792, 10.678], [10.395, 0.1, 8.086], [6.818, 6.95, 9.56], [1.39, 3.783, 9.076], [3.802, 5.15, 5.917], [4.257, 9.714, 9.706], [4.239, 0.338, 12.049], [8.996, 0.065, 7.224], [1.516, 4.316, 13.88], [4.51, 4.598, 12.131], [0.916, 9.347, 7.825], [8.837, 3.072, 13.889], [6.18, 2.842, 9.995], [5.671, 8.509, 11.454], [6.688, 1.162, 6.337], [1.164, 6.917, 12.886], [2.917, 7.122, 7.433], [7.576, 6.765, 12.153], [2.912, 8.269, 19.315], [1.913, 3.022, 21.01], [9.106, 9.448, 21.177], [7.055, -0.12, 25.786], [5.414, 3.501, 17.918], [7.504, 9.826, 13.495], [8.985, 5.657, 24.146], [8.012, 5.572, 20.302], [1.07, 0.559, 20.893], [10.249, 3.616, 23.405], [3.457, 0.449, 15.958], [0.802, 9.759, 15.256], [8.685, 8.198, 17.126], [5.619, -0.31, 19.983], [1.205, 9.368, 19.347], [5.948, 5.874, 20.973], [0.45, 1.986, 22.348], [5.583, 5.457, 24.656], [9.518, 7.103, 22.105], [5.919, 1.867, 22.819], [6.008, 4.192, 19.753], [3.896, 9.048, 24.614], [7.577, -0.027, 20.402], [10.673, 5.542, 22.882], [7.922, 7.235, 23.44], [3.971, 5.136, 21.149], [5.004, 7.037, 19.695], [5.495, 0.106, 17.335], [6.967, 4.458, 25.63], [8.899, 3.018, 15.51], [0.687, 7.158, 23.91], [5.815, 9.499, 24.596], [3.044, 1.39, 20.261], [7.063, 7.683, 21.523], [7.729, 2.323, 23.697], [6.519, 5.632, 22.893], [9.37, 3.885, 18.54], [3.63, 7.464, 22.186], [2.307, 2.12, 23.531], [1.125, 8.248, 21.037], [3.059, 0.192, 23.359], [6.381, 7.527, 24.766], [0.866, 2.471, 18.384], [8.74, 7.534, 20.306], [1.628, 8.734, 17.179], [6.701, -0.088, 22.979], [4.941, 3.744, 23.633], [7.234, 2.552, 18.194], [3.829, 6.188, 25.158], [3.321, 3.768, 22.51], [0.414, 0.55, 16.913], [2.682, 6.753, 20.62], [8.864, 8.914, 24.058], [10.208, 0.448, 23.501], [7.901, 1.777, 13.363], [9.22, 2.044, 25.736], [0.81, 5.623, 20.878], [2.156, 5.283, 23.124], [4.776, 0.934, 24.183], [7.922, 3.476, 19.927], [9.948, 8.471, 15.693], [8.497, 0.572, 24.617], [9.995, 8.222, 18.73], [10.527, 8.927, 22.78], [8.622, 3.699, 24.831], [9.765, 3.065, 20.95], [3.525, -0.06, 21.539], [4.475, 2.344, 21.481], [2.779, 7.315, 23.914], [1.774, 9.247, 23.662], [0.574, 3.991, 19.675], [2.227, 1.806, 17.068], [2.288, 3.879, 16.633], [5.137, 8.768, 18.598], [6.576, 9.487, 14.776], [8.739, 6.176, 16.823], [1.486, 1.89, 15.081], [6.641, 7.24, 17.012], [2.398, 8.326, 14.965], [7.505, 9.536, 15.99], [4.232, 5.179, 17.536], [4.922, 0.817, 16.117], [4.059, 8.018, 16.842], [7.24, 1.864, 21.062], [5.095, 2.326, 16.197], [7.269, 6.006, 16.344], [8.838, 0.73, 18.946], [7.325, 6.236, 14.801], [2.736, 5.121, 17.35], [5.756, 0.374, 14.856], [9.285, 1.962, 17.35], [8.635, 0.411, 13.407], [7.5, 8.715, 18.996], [2.629, 7.892, 16.379], [5.718, 8.364, 14.46], [3.757, 2.486, 18.545], [9.536, 0.369, 14.599], [6.639, 4.691, 16.661], [2.037, 5.304, 18.721], [2.546, 0.282, 18.637]]}, "run_times": ["melt and quench of 2 cells with the learned potential PET-MAD, 64 runs (172 atoms): 2,131 to 17,304 s each on 4 vCPUs (AMD EPYC, Intel Xeon).", "r²SCAN relaxation, 128 runs (172 atoms): 285 to 2,963 s each on 16 vCPUs (AMD EPYC, Intel Xeon).", "HSE06 single point, 4 runs (172 atoms): 396 to 627 s each on 16 vCPUs (AMD EPYC)."]}